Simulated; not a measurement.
{"formula": "Rb2Co(SO4)2·6H2O", "space_group": "P2_1/c", "property": "electronic permittivity and Born charges", "method": {"name": "HSE06 perturbation theory, with the ions held, on the structure from r²SCAN+U (U = 2.3 eV on Co), in its magnetic order", "program": "dft", "known_error": "In our tests of HSE06 on 15 magnetic insulators, beside four in which it gave no value or didn't finish, the electronic permittivity was typically 6% from the measured one, and no crystal's mean error was much over 10%, except in two compounds of Eu, whose values were 20 and 51% too high, but no tested crystal was molecular or hydrogen-bonded."}, "notes": ["The indices and the reflectance, at normal incidence, hold well below the gap and above the vibrations, and the polarisability is by Clausius and Mossotti's relation. A single permittivity is a mean over directions, and the single index and the reflectance follow from the mean electronic permittivity. The principal indices are listed lowest first, and the birefringence is their spread.", "Tensors have x along a and y in the plane of a and b, and a Born tensor is that of the atom at its site's listed position, with a row for each direction of the field. An element's sites are numbered in the structure's order.", "The structure's stability wasn't tested in HSE06.", "The remaining notes are on the crystal's structure and ground state.", "In our tests on oxides, the gap in r²SCAN with a U missed measured ones by 0.5 eV on average, and was about as often too wide as too narrow.", "r²SCAN+U can choose the wrong magnetic order, or give one to a crystal that really has none."], "caution": "The crystal's structure or ground state is in some doubt; see the notes after the results.", "structure": {"cell": {"a": 6.246, "b": 12.376, "c": 9.16, "beta": 105.53}, "sites": [["Rb", "4e", 0.3434, 0.1531, 0.6322], ["Co", "2a", 0, 0, 0], ["H", "4e", 0.0175, 0.6881, 0.649], ["H", "4e", 0.078, 0.5979, 0.7738], ["H", "4e", 0.0859, 0.1256, 0.2473], ["H", "4e", 0.3169, 0.0912, 0.2194], ["H", "4e", 0.3256, 0.644, 0.5259], ["H", "4e", 0.3372, 0.5622, 0.3985], ["S", "4e", 0.2734, 0.6369, 0.0952], ["O", "4e", 0.0168, 0.1134, 0.8286], ["O", "4e", 0.0605, 0.6752, 0.121], ["O", "4e", 0.1631, 0.1123, 0.1691], ["O", "4e", 0.2306, 0.5722, 0.9549], ["O", "4e", 0.2982, 0.5681, 0.4951], ["O", "4e", 0.3935, 0.5683, 0.2247], ["O", "4e", 0.4157, 0.7312, 0.0856]], "relaxed_in": "r²SCAN+U (U = 2.3 eV on Co)", "starting_structure": "a measured one from the Crystallography Open Database"}, "values": {"electronic_permittivity": 2.2, "refractive_index": 1.48, "principal_refractive_indices": [1.476, 1.483, 1.493], "birefringence": 0.018, "reflectance_below_the_gap": 0.038, "electronic_polarisability_Å3_per_formula_unit": 23.3, "electronic_permittivity_tensor": [[2.18, 0, -0.02], [0, 2.2, 0], [-0.02, 0, 2.23]], "born_charges_e": [{"site": "Rb", "mean": 1.23, "tensor": [[1.26, 0.03, 0.02], [0.01, 1.27, 0.07], [-0.01, 0.05, 1.17]]}, {"site": "Co", "mean": 2.07, "tensor": [[1.93, -0.1, 0.05], [-0.17, 2.12, -0.03], [-0.02, -0.01, 2.15]]}, {"site": "H1", "mean": 0.6, "tensor": [[0.39, 0.28, -0.08], [0.17, 1.09, -0.2], [-0.07, -0.19, 0.31]]}, {"site": "H2", "mean": 0.64, "tensor": [[0.38, -0.05, 0.13], [-0.02, 0.28, -0.04], [0.24, -0.21, 1.25]]}, {"site": "H3", "mean": 0.58, "tensor": [[0.8, -0.18, -0.42], [-0.16, 0.4, 0.1], [-0.36, 0.11, 0.55]]}, {"site": "H4", "mean": 0.61, "tensor": [[1.1, -0.11, 0.29], [0.06, 0.35, 0.01], [0.37, -0.07, 0.39]]}, {"site": "H5", "mean": 0.64, "tensor": [[0.29, 0.07, 0.06], [0.11, 1.2, 0.35], [0.07, 0.33, 0.43]]}, {"site": "H6", "mean": 0.63, "tensor": [[0.51, -0.08, -0.32], [-0.02, 0.29, -0.1], [-0.35, 0, 1.09]]}, {"site": "S", "mean": 3.37, "tensor": [[3.38, -0.14, 0.04], [-0.01, 3.34, 0.01], [-0.1, 0.06, 3.4]]}, {"site": "O1", "mean": -1.13, "tensor": [[-0.81, 0.03, 0.1], [0, -1.21, 0.06], [0.06, -0.01, -1.36]]}, {"site": "O2", "mean": -1.53, "tensor": [[-2.18, 0.43, 0.29], [0.39, -1.33, -0.07], [0.31, -0.1, -1.07]]}, {"site": "O3", "mean": -1.09, "tensor": [[-1.31, 0.03, -0.04], [-0.06, -0.96, -0.22], [-0.09, -0.18, -0.99]]}, {"site": "O4", "mean": -1.44, "tensor": [[-0.96, 0.04, 0.01], [0.03, -1.23, -0.48], [-0.04, -0.49, -2.14]]}, {"site": "O5", "mean": -1.13, "tensor": [[-1.09, -0.1, 0.11], [-0.17, -1.18, -0.12], [0.15, -0.18, -1.13]]}, {"site": "O6", "mean": -1.56, "tensor": [[-1.34, 0.16, -0.25], [0.18, -1.36, 0.53], [-0.26, 0.5, -1.97]]}, {"site": "O7", "mean": -1.46, "tensor": [[-1.37, -0.46, 0.04], [-0.47, -2.01, 0.1], [0.08, 0.15, -1.02]]}]}, "measured": ["Measured: refractive index 1.4916 (at 589 nm, middle principal value, 298 K).", "Measured: refractive index 1.4873 (single crystal, at 718 nm, middle principal value).", "Measured: refractive index 1.4859 (Tutton's salt, at 589 nm, least principal value).", "Measured: size of the birefringence 0.0155 (monoclinic Tutton's salt, single crystal, at 589 nm)."], "ground_state": {"method": "r²SCAN+U", "program": "dft", "energy_above_hull_meV_per_atom": 0, "magnetic_order": "ferromagnetic", "kind_of_order_is_decided_in_this_method": false}, "notes_on_the_results": {"notes": ["The remaining notes are on the crystal's structure and ground state.", "The magnetic order is undecided, since the lowest states are too close to rank with confidence."]}, "run_times": {"this_property": ["HSE06 single point (62 atoms, 6 k-points, spin-polarised): 2.8 min on 16 vCPUs (Intel Xeon).", "HSE06 DFPT permittivity and Born charges with their ground state (62 atoms, 6 k-points, further k-points of its own for the field's response, spin-polarised): 12 min on 32 vCPUs (Intel Xeon).", "Together these used 7.0 vCPU-hours."]}}